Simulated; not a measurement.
{"formula": "Tl3BiSe4", "space_group": "R-3m", "property": "orbital make-up of the electronic states", "method": {"name": "r²SCAN+rVV10, with Löwdin's projections of the states", "program": "our DFT code", "known_error": "In our tests on 61 crystals, our DFT code and VASP agreed within 0.05 eV on a centre and 1 point on a share nine times in ten, but another choice of orbitals often changes a share by 10 to 60% of itself, and typically moves a centre by 0.1 eV, or by 0.3 for an early metal's d and 0.7 for a metal's p."}, "notes": ["Our DFT code projects the states on free atoms' orbitals, made orthogonal by Löwdin's method, and our own script averages over energy, so counts and shares are approximate.", "A shell's centre is the mean energy of the middle 80% of its filled states, over all its element's atoms, and its marks are the means around their 10% and 90% points. Its count includes its share of the bonds, so a formally empty shell has one too.", "Energies are from the Fermi level, and states are counted down to −17 eV. A shell may have gaps between its marks, so its centre is a mean and needn't be a level. Weight in a distant band can pull a mark far out, and the centre too.", "Densities of states are of both spins, and are converged to about 5%, except beside narrow peaks and in dips. Those at the Fermi level are averaged over about 0.1 eV, so beside a steep edge they take in its tail.", "The rest of the states lies in shells that aren't named, such as most elements' outer s, or in no orbital, as between the atoms.", "These states are calculated without spin–orbit coupling, which would split Bi 6p, Se 4p and Tl 6p.", "The remaining notes are on the crystal's structure and ground state.", "The ground state's two gaps alone don't show whether spin–orbit coupling has inverted the bands."], "caution": "The crystal's structure or ground state is in some doubt; see the notes after the results.", "values": {"filled_shells": {"Tl 6s": {"electrons_per_atom": 1.7, "centre_eV": -5.45, "lower_mark_eV": -7.4, "upper_mark_eV": -1.4}, "Tl 6p": {"electrons_per_atom": 1.2, "centre_eV": null, "lower_mark_eV": null, "upper_mark_eV": -1.7}, "Bi 6s": {"electrons_per_atom": 2.0, "centre_eV": -10.76, "lower_mark_eV": -14.1, "upper_mark_eV": -4.1}, "Bi 6p": {"electrons_per_atom": 2.3, "centre_eV": null, "lower_mark_eV": null, "upper_mark_eV": -2.3}, "Se 4p": {"electrons_per_atom": 4.5, "centre_eV": -2.76, "lower_mark_eV": -5.9, "upper_mark_eV": -1.1}}, "states_at_the_fermi_level_per_eV_per_atom": 0.025, "mean_states_per_eV_per_atom_in_ranges_from_the_fermi_level": {"−1.5 to 0 eV": 0.38, "−0.3 to 0 eV": 0.035, "0 to 0.3 eV": 0.33, "0 to 1.5 eV": 0.22}, "shares_at_the_fermi_level_percent": {"Se 4p": 41, "Tl 6s": 29, "Tl 6p": 21, "Bi 6p": 4, "the rest": 4}, "states_at_the_fermi_level_per_eV_per_atom_of_its_element": {"Tl 6s": 0.02, "Tl 6p": 0.014, "Bi 6s": 0.001, "Bi 6p": 0.008, "Se 4p": 0.021}}, "structure": {"cell": {"a": 4.203, "c": 44.601}, "sites": [["Tl", "3a", 0, 0, 0], ["Tl", "6c", 0, 0, 0.2518], ["Bi", "3b", 0, 0, 0.5], ["Se", "6c", 0, 0, 0.1292], ["Se", "6c", 0, 0, 0.3685]], "relaxed_in": "r²SCAN+rVV10", "starting_structure": "a calculated one from the Alexandria database"}, "ground_state": {"method": "r²SCAN+rVV10", "program": "our DFT code", "energy_above_hull_meV_per_atom": 19, "magnetic_order": "none"}, "notes_on_the_results": {"notes": ["Part of Tl 6p lies far down, among the s bands, which pull its lower mark down to −13.5 eV, and can pull its centre too, which comes out at −5.21 eV, so neither is given as a value.", "Part of Bi 6p lies far down, among the s bands, which pull its lower mark down to −11.1 eV, and can pull its centre too, which comes out at −4.34 eV, so neither is given as a value.", "Within 1.5 eV of the Fermi level the density of states, per eV and atom and averaged over about 0.1 eV, is highest (0.74) at the lower end of that range. Within 1.5 eV of the Fermi level it is lowest (0.013) at +0.85 eV.", "The remaining notes are on the crystal's structure and ground state.", "The ground state's bands, in r²SCAN+rVV10, touch or overlap only slightly, and that functional can close a real gap."]}, "run_times": {"this_property": ["Our DFT code, r²SCAN+rVV10 single point with density of states (8 atoms, 8×8×8 k-mesh, 18×18×18 k-mesh for the density of states): 1.7 min on 16 vCPUs (Intel Xeon)."]}}